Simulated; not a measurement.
{"formula": "Co3NiSi8", "space_group": "Pm-3m", "property": "core-level binding energy in X-ray photoemission", "of": {"line": "Si 2p3/2"}, "method": {"name": "HSE06 without the valence electrons' spin–orbit coupling, with a core electron lifted to the Fermi level on one atom in a supercell of 48 atoms, and the valence electrons relaxed (ΔSCF)", "program": "dft", "known_error": "In our tests without moments, this calculation in HSE06 missed 25 measured lines of B to Ti by 0.45 eV on average, mostly on the low side."}, "notes": ["The energies are the calculation's own, with no measured line to set their scale. In the supercell, the DFT code's search for a lower state of the electrons was off. Satellites, vibrations and surfaces are left out."], "structure": {"cell": {"a": 5.324}, "sites": [["Co", "3c", 0, 0.5, 0.5], ["Ni", "1a", 0, 0, 0], ["Si", "8g", 0.2521, 0.2521, 0.2521]], "relaxed_in": "r²SCAN", "starting_structure": "an ordered model of a disordered alloy, made by putting other elements into a structure from the Materials Project or the Crystallography Open Database and relaxing it with the learned potential PET-OMat"}, "values": {"binding_energy_from_the_fermi_level_eV": 99.37, "counted_from": "the Fermi level"}, "ground_state": {"method": "r²SCAN", "program": "dft", "energy_above_hull_meV_per_atom": 0, "magnetic_order": "none"}, "notes_on_the_results": {"notes": ["The same calculation in plain r²SCAN gives 101.12 eV. Part of that difference is the core's own, and alike in all of the element's crystals."]}, "run_times": {"this_property": ["HSE06 single point (12 atoms, 128 k-points): 34 s on 16 vCPUs (AMD EPYC).", "HSE06 ΔSCF core-level binding energy from a ground state and a spin-polarised core-hole run (48 atoms, 32 k-points): 14 min on 32 vCPUs (AMD EPYC).", "r²SCAN single point (12 atoms, 128 k-points): 8 s on 4 vCPUs (AMD EPYC).", "r²SCAN ΔSCF core-level binding energy from a ground state and a spin-polarised core-hole run (48 atoms, 32 k-points): 97 s on 16 vCPUs (AMD EPYC).", "Together these used 7.8 vCPU-hours."]}}